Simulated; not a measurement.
{"formula": "BaMgIn3", "space_group": "I4mm", "property": "plasma frequency and Fermi velocity", "method": {"name": "r²SCAN", "program": "The DFT code and BoltzTraP2 26.3.1", "known_error": "In our tests on 28 metals, its plasma frequencies missed the measured ones by 13% in the median and were mostly too high, most of all in the magnets Fe and FeSn, at 1.7 and 2.6 times the measured."}, "notes": ["BoltzTraP2 interpolated the bands from 851 irreducible k-points. The sums over the Fermi surface are at 300 K, without spin–orbit coupling. The plasma frequency is Drude's, unscreened. All electrons are taken to have one mean free path λ, which isn't calculated. Correlations that make electrons heavier are left out."], "structure": {"cell": {"a": 4.87, "c": 12.514}, "sites": [["Ba", "2a", 0, 0, 0], ["Mg", "2a", 0, 0, 0.3841], ["In", "2a", 0, 0, 0.6119], ["In", "4b", 0, 0.5, 0.2528]], "relaxed_in": "r²SCAN", "starting_structure": "a calculated one from the Alexandria database"}, "values": {"plasma_frequency_eV": 4.11, "rms_fermi_velocity_1e5_m_per_s": 7.05, "resistivity_times_mean_free_path_1e-16_ohm_m2": 22.7, "lowest_plasma_frequency_eV": 2.68, "highest_plasma_frequency_eV": 4.66, "resistivity_times_mean_free_path_along_best_axis_1e-16_ohm_m2": 18.6, "resistivity_times_mean_free_path_along_worst_axis_1e-16_ohm_m2": 41.0}, "ground_state": {"method": "r²SCAN", "program": "dft", "energy_above_hull_meV_per_atom": 45, "magnetic_order": "none"}, "notes_on_the_results": {"notes": ["The plasma frequency is 4.66 eV in the ab plane and 2.68 along c, with a root mean square of 4.11. On their own k-mesh, these sums have 0.39 states per eV and atom at the Fermi level.", "The resistivity times λ is 18.6 × 10⁻¹⁶ Ω m² in the ab plane and 41.0 along c, with a harmonic mean of 22.7.", "The remaining notes are on the crystal's structure and ground state.", "The crystal lies 45 meV per atom above another structure of this formula, one from the Materials Project in space group I-4m2."]}, "run_times": {"this_property": ["r²SCAN single point with band energies, 2 runs (5 atoms, 288 k-points): 8 s (bands at 60 k-points) and 10 s (bands at 153 k-points) on 4 vCPUs (AMD EPYC).", "r²SCAN single point with band energies, 5 runs (5 atoms, 288 k-points): from 6 s (bands at 338 k-points) to 16 s (bands at 320 k-points) on 16 vCPUs, summing to 54 s.", "BoltzTraP2, band interpolation and Boltzmann transport, 4 runs (5 atoms, 3 bands): from 6 s (338 irreducible k-points) to 10 s (851 irreducible k-points) on 4 vCPUs (AMD EPYC), summing to 32 s.", "Together these used 18 vCPU-minutes."]}}